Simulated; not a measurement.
{"formula": "C13H12MnN8", "space_group": "P-1", "property": "altermagnetism and spin splitting", "method": {"name": "r²SCAN+rVV10", "program": "dft", "known_error": "Its classing of a given order agreed with a second analysis for all 137 antiferromagnets in our tests, so it is as sure as the calculated order and structure."}, "notes": ["The remaining notes are on the crystal's structure and ground state.", "r²SCAN makes azides too stable beside N₂. So an azide can seem stable though the real one would release energy by giving off N₂.", "Without a U, the gap in r²SCAN+rVV10 of a compound with moments on an open d shell can be several times too narrow.", "r²SCAN+rVV10 can choose the wrong magnetic order, or give one to a crystal that really has none."], "caution": "The crystal's structure or ground state is in some doubt; see the notes after the results.", "structure": {"cell": {"a": 7.169, "b": 9.888, "c": 10.037, "alpha": 99.16, "beta": 89.65, "gamma": 104.86}, "sites": [["Mn", "2i", 0.2184, 0.1215, 0.4778], ["C", "2i", -0.0653, 0.6551, 0.8633], ["C", "2i", 0.045, 0.2454, 0.2247], ["C", "2i", 0.0705, 0.8921, 0.8145], ["C", "2i", 0.0325, 0.6953, 0.9879], ["C", "2i", 0.1758, 0.4064, 0.4157], ["C", "2i", 0.175, 0.9309, 0.9373], ["C", "2i", 0.153, 0.8313, 0.0242], ["C", "2i", 0.2683, 0.4452, 0.5494], ["C", "2i", 0.3071, 0.0766, 0.9748], ["C", "2i", 0.2979, 0.5832, 0.6184], ["C", "2i", 0.3965, 0.374, 0.7274], ["C", "2i", 0.3758, 0.615, 0.7493], ["C", "2i", 0.4251, 0.5084, 0.8044], ["N", "2i", 0.0525, 0.8984, 0.4145], ["N", "2i", 0.1117, 0.8004, 0.3633], ["N", "2i", 0.136, 0.2774, 0.354], ["N", "2i", 0.1671, 0.705, 0.3138], ["N", "2i", 0.3187, 0.3421, 0.6026], ["N", "2i", 0.3791, 0.063, 0.6303], ["N", "2i", 0.4271, 0.0862, 0.33], ["N", "2i", 0.4755, 0.9881, 0.6481], ["H", "2i", 0.1581, 0.451, 0.1647], ["H", "2i", 0.0813, 0.9684, 0.7465], ["H", "2i", 0.0144, 0.6213, 0.0589], ["H", "2i", 0.1385, 0.4911, 0.3728], ["H", "2i", 0.2395, 0.1568, 0.9495], ["H", "2i", 0.2276, 0.8614, 0.1223], ["H", "2i", 0.2601, 0.663, 0.5693], ["H", "2i", 0.3454, 0.0993, 0.0825], ["H", "2i", 0.4404, 0.0856, 0.9193], ["H", "2i", 0.5118, 0.4706, 0.0943], ["H", "2i", 0.4369, 0.2885, 0.7655], ["H", "2i", 0.3983, 0.7211, 0.8056]], "relaxed_in": "r²SCAN+rVV10", "starting_structure": "a measured one from the Crystallography Open Database"}, "values": {"is_altermagnet": false, "largest_spin_moment_within_a_sphere_μB": 4.09}, "ground_state": {"method": "r²SCAN+rVV10", "program": "dft", "energy_above_hull_meV_per_atom": 265, "magnetic_order": "antiferromagnetic"}, "notes_on_the_results": {"notes": ["In the calculated order, spins are parallel out to 3.50 Å, and opposed in all of the Mn–Mn pairs at 5.26 Å and in all at 7.17 Å. The real crystal's pattern can be another.", "It isn't an altermagnet, since a translation takes one spin's atoms to the other's, which makes the two spins' bands the same at every k-point. None of the orders that were searched is one.", "The remaining notes are on the crystal's structure and ground state.", "The crystal's relaxation moved far from the starting structure.", "Its volume ends 8% smaller than in the measured structure from which it began. The calculation leaves out thermal and zero-point expansion."]}}